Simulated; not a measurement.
{"formula": "Ba3FeUSe6", "space_group": "R-3c", "property": "electric field gradients and quadrupole couplings", "method": {"name": "r²SCAN+rVV10", "program": "dft", "known_error": "In our tests on 74 crystals, none a known magnet or with a U, 83 quadrupole couplings lay typically 10% from the measured ones, but small ones can be far off, and in four salts with nearly degenerate d orbitals Fe's Mössbauer splittings were mostly 1.6 to 3 times too large."}, "notes": ["The gradients are for atoms at rest. Vzz is the tensor's principal value of largest size. A coupling is the size of eQVzz/h, for the isotope's tabulated quadrupole moment Q (Stone, IAEA, INDC(NDS)-0833, 2021).", "Spin–orbit coupling is left out, which can move the gradients at and beside U. In our tests it moved some heavy elements' by next to nothing, and Bi's in Bi₂Se₃ by over half.", "The remaining notes are on the crystal's structure and ground state.", "A partly filled 5f shell has several states in r²SCAN, and a calculation can end in one that is up to 0.1 eV per atom above the lowest, with another gap and another ranking of the magnetic orders.", "The ground state's moments on uranium are the spins alone, without the orbital moments that spin–orbit coupling brings. The real moments on uranium, and their order, may be quite different, or they may vanish.", "r²SCAN puts the filled 5f levels of uranium too high and the empty ones too low, so the real gap may be much wider than r²SCAN's.", "r²SCAN+rVV10 can choose the wrong magnetic order, or give one to a crystal that really has none."], "caution": "Some of these results are doubtful; see the notes after them.", "values": {"sites": {"Ba": {"Vzz_1e21_V_per_m2": 4.5, "asymmetry": 0.61, "isotope": "137Ba", "quadrupole_coupling_size_MHz": 25.7, "highest_NQR_line_MHz": 13.6}, "Fe": {"Vzz_1e21_V_per_m2": -13.2, "asymmetry": 0.13}, "U": {"Vzz_1e21_V_per_m2": null}, "Se": {"Vzz_1e21_V_per_m2": 5.9, "asymmetry": 0.49}}}, "structure": {"cell": {"a": 12.524, "c": 13.899}, "sites": [["Ba", "18e", 0.3818, 0, 0.25], ["Fe", "6b", 0, 0, 0], ["U", "6a", 0, 0, 0.25], ["Se", "36f", 0.028, 0.1825, 0.3851]], "relaxed_in": "r²SCAN+rVV10", "starting_structure": "a calculated one from the Materials Project"}, "ground_state": {"method": "r²SCAN+rVV10", "program": "dft", "energy_above_hull_meV_per_atom": 0, "magnetic_order": "antiferromagnetic"}, "notes_on_the_results": {"notes": ["In 10²¹ V/m², Vzz comes out as −28.2 (asymmetry 0.83) at U. That isn't given as a value, since the f shell may be partly filled, and this calculation can't be relied on for which of its orbitals are filled.", "The gradients are those of the magnetic state, whose order, uneven filling of the orbitals or slight distortion can give a site a gradient or an asymmetry that the structure's symmetry forbids. Where it makes a site's atoms differ, the largest is given. Vzz runs from +4.30 to +4.50 at Ba and from +5.22 to +5.90 at Se. An NQR line leaves out the hyperfine field of that order, which would split it.", "Where the asymmetry is near 1, Vzz's sign and axis say little.", "The remaining notes are on the crystal's structure and ground state.", "In its magnetic order, a distortion shifts atoms by up to 0.03 Å, which is averaged out in the structure that is given.", "The ground state's band edges weren't searched for again with spin–orbit coupling, so its gap with that may be too wide."]}, "run_times": {"this_property": ["r²SCAN+rVV10 single point with electric field gradients (44 atoms, 45 k-points, spin-polarised): 3.4 min on 16 vCPUs (AMD EPYC)."]}}